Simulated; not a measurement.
{"formula": "Cs3HSe", "space_group": "Pmmn", "property": "refractive index and optical absorption", "method": {"name": "r²SCAN+rVV10 by independent particles, moved to HSE06's gap, without excitons, local fields, phonons or spin–orbit coupling", "program": "dft", "known_error": "In our tests on 54 crystals with direct gaps over 1.2 eV, it missed the refractive index measured below the gap by 3% on average, while Abbe numbers were about a quarter too high, and absorption near the edge was often only half the measured."}, "notes": ["The onsets share the error of HSE06's gap. In our tests on 150 semiconductors to which it gave 1 to 4 eV, HSE06 missed the measured gap by 0.3 eV on average, and was up to about 1 eV too narrow in ionic ones.", "Coordinates of k are in the reciprocal axes of the conventional cell.", "The remaining notes are on the crystal's structure and ground state.", "The gap in r²SCAN+rVV10 is typically 20 to 30% too narrow, by our tests."], "structure": {"origin_choice": 2, "cell": {"a": 5.246, "b": 7.739, "c": 9.12}, "sites": [["Cs", "2a", 0.25, 0.25, 0.0723], ["Cs", "4e", 0.25, -0.0003, 0.6557], ["H", "2a", 0.25, 0.25, 0.4069], ["Se", "2b", 0.25, 0.75, 0.1822]], "relaxed_in": "r²SCAN+rVV10", "starting_structure": "a calculated one from the Alexandria database"}, "values": {"refractive_index_at_long_wavelengths": 1.95, "electronic_permittivity": 3.81, "refractive_index_at_589_nm": 2.06, "refractive_index_at_589_nm_by_polarisation": {"along a": 2.05, "along b": 2.02, "along c": 2.1}, "birefringence_at_long_wavelengths": 0.046, "birefringence_at_589_nm": 0.071, "abbe_number": 11, "onset_of_direct_absorption_at_1_per_μm_eV": 3.4, "onset_above_band_gap_eV": 0.03, "onset_of_direct_absorption_at_10_per_μm_eV": 3.66, "direct_absorption_at_589_nm_per_μm": 0, "efficiency_of_an_ideal_solar_cell_0.5_μm_thick_by_direct_absorption_percent": 1.6}, "ground_state": {"method": "r²SCAN+rVV10", "program": "dft", "energy_above_hull_meV_per_atom": 40, "magnetic_order": "none"}, "notes_on_the_results": {"notes": ["Every transition is moved up by 0.48 eV, which makes the least direct gap 3.40 eV, as in HSE06. The band gap in HSE06 is 3.37 eV, and without phonons nothing is absorbed between the two.", "The transition across r²SCAN+rVV10's least direct gap, at the zone-boundary point k = (0, 0, 0.5), is allowed: its Kane energy 2|p|²/m is 1.76 eV, as a mean over polarisations (0.00 along a, 0.00 along b and 5.3 along c). That is summed over the 2 transitions within about 0.03 eV of the lowest.", "Some polarisation reaches 1 per μm at 3.40 eV, and at 3.51 eV all of them do, a spread of 0.11 eV. By axis, it is first reached at 3.48 eV along a, 3.51 eV along b and 3.40 eV along c.", "Up to 10 eV, the mean ε₂, smoothed by 0.1 eV, has peaks of 5.7 at 4.3 eV and 2.7 at 7.7 eV."]}, "run_times": {"this_property": ["HSE06 single point with band energies (10 atoms, 45 k-points, bands at 10 k-points): 21 s on 16 vCPUs (Intel Xeon).", "r²SCAN+rVV10 single point with independent-particle optics (10 atoms, 54 k-points, 107 bands, k·p interpolation between the k-points): 57 s on 4 vCPUs (Intel Xeon).", "r²SCAN+rVV10 single point with independent-particle optics (10 atoms, 54 k-points, 1 k-point for the optics, 26 empty bands): 32 s on 4 vCPUs (Intel Xeon).", "Together these used 12 vCPU-minutes."]}}